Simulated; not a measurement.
{"formula": "C6H4Cl2CoN2", "space_group": "Pnma", "property": "band gap and magnetic moments under pressure", "method": {"name": "r²SCAN+rVV10, from cells of slightly less and more volume with the shape and atoms relaxed, at 0 K", "program": "dft", "known_error": "In our tests of r²SCAN on nine mostly stiff crystals without moments, the gap's dE/d ln V was on average 1.0 eV from the measured one and its dE/dP 7 meV per GPa, though a soft crystal's error per GPa can be many times that, and those tests say nothing of a magnet's slopes."}, "notes": ["The remaining notes are on the crystal's structure and ground state.", "Without a U, the gap in r²SCAN+rVV10 of a compound with moments on an open d shell can be several times too narrow.", "r²SCAN+rVV10 can choose the wrong magnetic order, or give one to a crystal that really has none."], "caution": "Some of these results are doubtful; see the notes after them.", "values": {"gap_slope_with_pressure_meV_per_GPa": null, "gap_slope_with_log_volume_eV": null, "least_direct_gap_slope_with_log_volume_eV": null, "log_moment_slope_with_log_volume": null, "hydrostatic_bulk_modulus_GPa": null}, "structure": {"cell": {"a": 16.088, "b": 3.535, "c": 14.158}, "sites": [["Co", "4c", 0.0218, 0.25, 0.1115], ["C", "4c", 0.1145, 0.25, 0.2921], ["C", "4c", 0.167, 0.25, 0.4537], ["C", "4c", 0.1816, 0.25, 0.3545], ["C", "4c", 0.2035, 0.25, 0.1643], ["C", "4c", 0.2626, 0.25, 0.3186], ["C", "4c", 0.2731, 0.25, 0.2217], ["N", "4c", 0.1558, 0.25, 0.5343], ["N", "4c", 0.1257, 0.25, 0.1986], ["H", "4c", 0.0509, 0.25, 0.3174], ["H", "4c", 0.2094, 0.25, 0.0882], ["H", "4c", 0.3154, 0.25, 0.3659], ["H", "4c", 0.3342, 0.25, 0.1902], ["Cl", "4c", 0.0468, 0.25, 0.8065], ["Cl", "4c", 0.4121, 0.25, 0.5135]], "relaxed_in": "r²SCAN+rVV10", "starting_structure": "a measured one from the Crystallography Open Database"}, "ground_state": {"method": "r²SCAN+rVV10", "program": "dft", "energy_above_hull_meV_per_atom": 253, "band_gap_eV": 1.61, "magnetic_order": "ferromagnetic", "kind_of_order_is_decided_in_this_method": false}, "notes_on_the_results": {"notes": ["Under pressure the structure rearranges, with atoms moving by up to 0.14 Å, so the numbers that follow may be far off, and don't count as results. With 2% less and more volume (steps of 0.02 in ln V), and the shape and atoms relaxed, in the same magnetic order, the pressure changes by +0.24 and −0.19 GPa, which is a bulk modulus of 10.7 GPa. Each 1% of volume changes a by 0.29%, b by 0.19% and c by 0.52%. The r²SCAN+rVV10 gap changes by −13 meV when squeezed and by +11 meV when stretched, so dE/d ln V is 0.59 eV and dE/dP is −55.4 meV per GPa. The least direct gap changes by −7 meV when squeezed and by +6 meV when stretched, so its dE/d ln V is 0.31 eV and its dE/dP is −28.9 meV per GPa. The integral of the spin density's size, which is 0.21 μB per atom, changes by +0.03% when squeezed and by −0.02% when stretched, so d ln m/d ln V is −0.01. The net moment doesn't change.", "In this method a strain lowers the structure's energy, so it is mechanically unstable, and these results are for it with its symmetry kept.", "The remaining notes are on the crystal's structure and ground state.", "The crystal's relaxation moved far from the starting structure.", "The magnetic order is undecided, since the lowest states are too close to rank with confidence."]}, "run_times": {"this_property": ["r²SCAN+rVV10 relaxation in a fixed cell, 6 runs (60 atoms, 56 k-points, spin-polarised): from 1.7 min (2 steps) to 4.2 min (8 steps) on 16 vCPUs (Intel Xeon), summing to 16 min.", "r²SCAN+rVV10 single point with band energies, 3 runs (60 atoms, 56 k-points, bands at 31 k-points, spin-polarised): 78 s to 1.9 min each on 16 vCPUs (Intel Xeon), summing to 4.9 min.", "Together these used 5.6 vCPU-hours."]}}